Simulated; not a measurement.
{"formula": "Sr3MoN4", "space_group": "Pmn2_1", "property": "refractive index and optical absorption", "method": {"name": "r²SCAN by independent particles, moved to HSE06's gap, without excitons, local fields, phonons or spin–orbit coupling", "program": "dft", "known_error": "In our tests on 54 crystals with direct gaps over 1.2 eV, it missed the refractive index measured below the gap by 3% on average, while Abbe numbers were about a quarter too high, and absorption near the edge was often only half the measured."}, "notes": ["The onsets share the error of HSE06's gap. In our tests on 150 semiconductors to which it gave 1 to 4 eV, HSE06 missed the measured gap by 0.3 eV on average, and was up to about 1 eV too narrow in ionic ones.", "Coordinates of k are in the reciprocal axes of the conventional cell.", "The remaining notes are on the crystal's structure and ground state.", "The gap in r²SCAN is typically 20 to 30% too narrow, by our tests."], "caution": "The crystal's structure or ground state is in some doubt; see the notes after the results.", "values": {"refractive_index_at_long_wavelengths": 2.26, "electronic_permittivity": 5.13, "refractive_index_at_589_nm": 2.38, "refractive_index_at_589_nm_by_polarisation": {"along a": 2.4, "along b": 2.41, "along c": 2.35}, "birefringence_at_long_wavelengths": 0.046, "birefringence_at_589_nm": 0.058, "abbe_number": 14, "onset_of_direct_absorption_at_1_per_μm_eV": 3.42, "onset_above_band_gap_eV": 0.23, "onset_of_direct_absorption_at_10_per_μm_eV": 3.77, "direct_absorption_at_589_nm_per_μm": 0, "efficiency_of_an_ideal_solar_cell_0.5_μm_thick_by_direct_absorption_percent": 1.6}, "structure": {"cell": {"a": 7.936, "b": 6.904, "c": 5.628}, "sites": [["Sr", "2a", 0, 0.1429, 0], ["Sr", "4b", 0.243, 0.3257, 0.4991], ["Mo", "2a", 0, 0.8208, 0.4624], ["N", "2a", 0, 0.0871, 0.5393], ["N", "2a", 0, 0.8157, 0.1368], ["N", "4b", 0.2021, 0.6922, 0.5465]], "relaxed_in": "r²SCAN", "starting_structure": "a calculated one from the Alexandria database"}, "ground_state": {"method": "r²SCAN", "program": "dft", "energy_above_hull_meV_per_atom": 59, "magnetic_order": "none"}, "notes_on_the_results": {"notes": ["Every transition is moved up by 0.69 eV, which makes the least direct gap 3.31 eV, as in HSE06. The band gap in HSE06 is 3.19 eV, and without phonons nothing is absorbed between the two.", "The transition across r²SCAN's least direct gap, at a point near k = (0, 0.3, 0), is forbidden or nearly so: its Kane energy 2|p|²/m is under 0.01 eV. The first transition at that point whose mean Kane energy is 1 eV or more lies 0.88 eV higher.", "Some polarisation reaches 1 per μm at 3.37 eV, and at 3.48 eV all of them do, a spread of 0.10 eV. By axis, it is first reached at 3.37 eV along a, 3.48 eV along b and 3.44 eV along c.", "Up to 10 eV, the mean ε₂, smoothed by 0.1 eV, has peaks of 8.8 at 4.9 eV and 6.6 at 6.9 eV.", "Sunlight (AM1.5G) offers 1.1 mA/cm² above the band gap of 3.19 eV, of which a film 500 nm thick on a mirror, with no reflection at its front, absorbs 0.6 by direct transitions. With only the radiative loss of a perfect absorber with that gap, a film's efficiency would be 1.6%.", "The remaining notes are on the crystal's structure and ground state.", "The crystal lies 59 meV per atom above another structure of this formula, a measured one (COD 8101306) in space group C2/c."]}, "run_times": {"this_property": ["HSE06 single point with band energies (16 atoms, 36 k-points, bands at 8 k-points): 22 s on 16 vCPUs (AMD EPYC).", "r²SCAN single point with independent-particle optics (16 atoms, 60 k-points, 165 bands, k·p interpolation between the k-points): 92 s on 4 vCPUs (AMD EPYC).", "r²SCAN single point with independent-particle optics (16 atoms, 60 k-points, 1 k-point for the optics, 69 empty bands): 36 s on 4 vCPUs (AMD EPYC).", "Together these used 14 vCPU-minutes."]}}